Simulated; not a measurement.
{"formula": "Y2NiRuZn", "space_group": "Imm2", "property": "electric field gradients and quadrupole couplings", "method": {"name": "r²SCAN", "program": "our DFT code", "known_error": "In our tests on 74 crystals, 83 quadrupole couplings of various elements lay typically 10% from the measured ones, and within 25% four times in five, though small ones can be far off."}, "notes": ["The gradients are for atoms at rest. Vzz is the tensor's principal value of largest size. A coupling is the size of eQVzz/h, for the isotope's tabulated quadrupole moment Q (Stone, IAEA, INDC(NDS)-0833, 2021).", "The gradient at Ni is less sure than the known error says. In our repeats of gradients over 0.3 × 10²¹ V/m² that passed our other checks, our DFT code's and VASP's sizes differed by over a quarter at 17 of 48 sites of Ni and 12 of 44 of Ir, against 4% of all others."], "caution": "Some of these results are doubtful; see the notes after them.", "structure": {"cell": {"a": 4.118, "b": 8.27, "c": 5.604}, "sites": [["Y", "4d", 0, 0.2938, 0], ["Ni", "2a", 0, 0, 0.2585], ["Ru", "2a", 0, 0, 0.7038], ["Zn", "2b", 0, 0.5, 0.494]], "relaxed_in": "r²SCAN", "starting_structure": "a calculated one from the Open Quantum Materials Database"}, "values": {"sites": {"Y": {"Vzz_1e21_V_per_m2": -6.26, "asymmetry": 0.82}, "Ni": {"Vzz_1e21_V_per_m2": -4.42, "asymmetry": 0.98, "isotope": "61Ni", "quadrupole_coupling_size_MHz": 17.3, "highest_NQR_line_MHz": 9.97}, "Ru": {"Vzz_1e21_V_per_m2": -10.7, "asymmetry": 0.49, "isotope": "101Ru", "quadrupole_coupling_size_MHz": 119, "highest_NQR_line_MHz": 34.1}, "Zn": {"Vzz_1e21_V_per_m2": 8.19, "asymmetry": 0.46, "Vzz_axis": "along b", "isotope": "67Zn", "quadrupole_coupling_size_MHz": 24.2, "highest_NQR_line_MHz": 6.98}}}, "ground_state": {"method": "r²SCAN", "program": "our DFT code", "energy_above_hull_meV_per_atom": 0, "magnetic_order": "none"}, "notes_on_the_results": {"notes": ["At Y, Ni and Ru, a coarser mesh of k-points may change the gradient by up to a quarter, or by 0.04 × 10²¹ V/m² where it is small.", "Where the asymmetry is near 1, Vzz's sign and axis say little."]}, "run_times": {"this_property": ["Our DFT code, r²SCAN single point with electric field gradients (5 atoms, 4,000 k-points): 28 s on 16 vCPUs (AMD EPYC).", "Our DFT code, r²SCAN single point with electric field gradients (5 atoms, 2,048 k-points): 55 s on 4 vCPUs (AMD EPYC).", "Together these used 11 vCPU-minutes."]}}